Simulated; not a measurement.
{"formula": "Cu5In", "space_group": "P-62m", "property": "electric field gradients and quadrupole couplings", "method": {"name": "r²SCAN", "program": "dft", "known_error": "In our tests on 74 crystals, 83 quadrupole couplings of various elements lay typically 10% from the measured ones, and within 25% four times in five, though small ones can be far off."}, "notes": ["The gradients are for atoms at rest. Vzz is the tensor's principal value of largest size. A coupling is the size of eQVzz/h, for the isotope's tabulated quadrupole moment Q (Stone, IAEA, INDC(NDS)-0833, 2021). A site's number counts its element's sites in the structure's order.", "Spin–orbit coupling is left out, which can move the gradients at and beside In. In our tests it moved some heavy elements' by next to nothing, and Bi's in Bi₂Se₃ by over half."], "caution": "Some of these results are doubtful; see the notes after them.", "structure": {"cell": {"a": 4.599, "c": 4.268}, "sites": [["Cu", "2c", "1/3", "2/3", 0], ["Cu", "3g", 0.3618, 0, 0.5], ["In", "1a", 0, 0, 0]], "relaxed_in": "r²SCAN", "starting_structure": "a calculated one from the Alexandria database"}, "values": {"sites": {"Cu1": {"Vzz_1e21_V_per_m2": -1.67, "asymmetry": 0.0, "Vzz_axis": "along c", "isotope": "63Cu", "quadrupole_coupling_size_MHz": 8.86, "highest_NQR_line_MHz": 4.43}, "Cu2": {"Vzz_1e21_V_per_m2": -1.49, "asymmetry": 0.85, "Vzz_axis": "at right angles to c (towards a neighbouring Cu)", "isotope": "63Cu", "quadrupole_coupling_size_MHz": 7.9, "highest_NQR_line_MHz": 4.4}, "In": {"Vzz_1e21_V_per_m2": 3.5, "asymmetry": 0.0, "isotope": "115In", "quadrupole_coupling_size_MHz": 65.3, "highest_NQR_line_MHz": 10.9}}}, "ground_state": {"method": "r²SCAN", "program": "dft", "energy_above_hull_meV_per_atom": 35, "magnetic_order": "none"}, "notes_on_the_results": {"notes": ["By Löwdin's projections, Cu1's d orbitals hold 9.78 electrons, and dxy + dx²−y² − (dxz + dyz)/2 − dz² is −0.02, with z along the axis of Vzz; Cu2's d orbitals hold 9.79 electrons, and dxy + dx²−y² − (dxz + dyz)/2 − dz² is −0.01, with z along the axis of Vzz. These counts move charge from anions to cations, so they compare only between sites with like neighbours, and to about 0.03 electron. A positive imbalance makes Vzz more positive, but uneven p orbitals, which aren't counted, often outweigh it.", "At In, a coarser mesh of k-points may change the gradient by up to a quarter, or by 0.04 × 10²¹ V/m² where it is small.", "Where the asymmetry is near 1, Vzz's sign and axis say little."]}, "run_times": {"this_property": ["r²SCAN single point with electric field gradients, 2 runs (6 atoms): 23 s (2,940 k-points) and 59 s (6,156 k-points) on 4 vCPUs (AMD EPYC).", "r²SCAN single point (6 atoms, 1,452 k-points): 25 s on 4 vCPUs (AMD EPYC).", "Together these used 7.1 vCPU-minutes."]}}